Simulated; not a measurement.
{"formula": "ScZn11Si", "space_group": "C2/m", "property": "relaxed structure and formation energy", "method": {"name": "r²SCAN", "program": "dft", "known_error": "On alloys and other crystals with few anions or none in our tests, it missed measured formation enthalpies by 0.05 eV per atom and volumes by 1.5% on average. Its competing phases and elements may have used any of our builds. Put on one zero, their energies agreed within 0.13 meV per atom in nine of ten, but about one magnetic run in fifty ended in another state."}, "notes": ["A learned potential took the relaxation's first steps, and DFT finished it. No distortion of lower symmetry was looked for, except any that an order of spins or orbitals brings, so the crystal may be unstable against one.", "The hull is built from a list of measured and predicted phases of these elements, in the same method. Most of those were relaxed by a learned potential and then loosely by DFT, which in a few left the potential's cell as it was.", "In our tests the cohesive energies of 22 transition metals missed by 0.4 eV per atom on average, and a compound carries its elements' errors in proportion.", "The states at the Fermi level are averaged over about 0.1 eV.", "A label such as Zn1 counts that element's sites, in the structure's order.", "The formation energy is relative to hcp Sc (ferromagnetic in r²SCAN, unlike the real metal; the moments lower that metal by about 40 meV per Sc atom), hcp Zn and diamond Si.", "Our list of phases has no other structure of this formula, so none was compared."], "values": {"formation_energy_eV_per_atom": -0.082, "energy_above_hull_meV_per_atom": 79, "cohesive_energy_eV_per_atom": 2.0, "band_gap_eV": 0.0, "states_at_fermi_level_per_eV_per_atom": 0.23, "unenhanced_sommerfeld_coefficient_mJ_per_K2_per_mol_of_atoms": 0.55, "density_g_per_cm3": 6.85, "volume_Å3_per_atom": 14.77, "magnetic_order": "none", "dimensions_of_bonding": 3, "is_polar": false, "nearest_neighbours_Å": {"Zn–Zn": 2.52, "Zn–Si": 2.54, "Sc–Zn": 3.05}, "neighbours": {"Sc": "18 Zn at 3.05 to 3.32 Å and 2 Si at 3.31 Å", "Zn1": "8 Zn (4 at 2.53 and 4 at 2.66 Å), 2 Si at 2.57 Å and 2 Sc at 3.30 Å [icosahedron]", "Zn2": "10 Zn at 2.52 to 2.67 Å and 2 Sc at 3.32 Å [icosahedron]", "Zn3": "9 Zn at 2.52 to 2.87 Å, 1 Si at 2.54 Å and 2 Sc at 3.16 and 3.18 Å [distorted icosahedron]", "Zn4": "12 Zn at 2.54 to 3.18 Å, 1 Si at 2.69 Å and 1 Sc at 3.05 Å", "Si": "10 Zn (4 at 2.54, 2 at 2.57 and 4 at 2.69 Å) and 2 Sc at 3.31 Å [icosahedron]"}, "lowest_mixture_of_other_formulas": [{"formula": "ScZn12", "space_group": "I4/mmm", "share_of_atoms": 0.906, "formation_energy_eV_per_atom": -0.163, "structure_is_from": "the Materials Project"}, {"formula": "Si", "share_of_atoms": 0.072}, {"formula": "Sc3Zn4Si2", "space_group": "P-62m", "share_of_atoms": 0.022, "formation_energy_eV_per_atom": -0.606, "structure_is_by_analogy": true}], "energy_above_that_mixture_meV_per_atom": 79}, "structure": {"cell": {"a": 5.147, "b": 12.255, "c": 6.612, "beta": 112.95}, "sites": [["Sc", "2a", 0, 0, 0], ["Zn", "2d", 0, 0.5, 0.5], ["Zn", "4e", 0.25, 0.25, 0], ["Zn", "8j", 0.1049, 0.3923, 0.2146], ["Zn", "8j", 0.1811, 0.1768, 0.3523], ["Si", "2c", 0, 0, 0.5]], "relaxed_in": "r²SCAN", "before_relaxation": {"source": "a calculated one from the Alexandria database", "space_group": "C2/m", "cell": {"a": 5.18, "b": 12.526, "c": 6.701, "beta": 112.37}, "sites": [["Sc", "2a", 0, 0, 0], ["Zn", "2d", 0, 0.5, 0.5], ["Zn", "4e", 0.25, 0.25, 0], ["Zn", "8j", 0.1014, 0.3939, 0.2109], ["Zn", "8j", 0.1765, 0.1766, 0.3522], ["Si", "2c", 0, 0, 0.5]]}}, "notes_on_the_results": {"notes": ["No lower state came from starting with parallel or opposed spins."]}, "run_times": {"relaxation_and_ground_state": ["The learned potential PET-MAD, first guess at the structure, which DFT may not use (13 atoms): 13 s on 4 vCPUs (AMD EPYC).", "r²SCAN single point, 2 runs (13 atoms): 12 s (48 k-points, spin-polarised) and 17 s (192 k-points, light settings) on 4 vCPUs (Intel Xeon).", "r²SCAN single point, 8 runs: from 6 s (13 atoms, 192 k-points, spin-polarised, light settings) to 26 s (26 atoms, 96 k-points, spin-polarised, light settings) on 16 vCPUs, summing to 2.0 min.", "r²SCAN relaxation (13 atoms, 240 k-points, 6 steps): 23 s on 16 vCPUs (Intel Xeon).", "r²SCAN single point with band energies (13 atoms, 240 k-points, bands at 338 k-points): 24 s on 16 vCPUs (Intel Xeon).", "Together these used 47 vCPU-minutes."]}}